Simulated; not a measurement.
{"formula": "Rh2AuSn2", "space_group": "P4/mbm", "property": "Bader charges", "method": {"name": "r²SCAN, with Bader's analysis of the density", "program": "our DFT code", "known_error": "In our tests on over 100 crystals, our DFT code's and VASP's mean charges of an element differed by 0.01 e in the median, and by about 0.3 e at most, in perchlorates, where our DFT code's match a calculation with all the electrons."}, "notes": ["A Bader charge is not an oxidation state: in a salt it's usually smaller, and in an alloy it also counts how the atoms share the space.", "Our own script averages the atoms' charges, and gives any maximum of the density on a bond between two like atoms of a non-metal or metalloid to those atoms.", "Electrons between the atoms, as in an electride, count as an atom's unless the density has a maximum there.", "The values leave out spin–orbit coupling."], "structure": {"cell": {"a": 7.469, "c": 3.153}, "sites": [["Rh", "4g", 0.1414, 0.6414, 0], ["Au", "2a", 0, 0, 0], ["Sn", "4h", 0.3426, 0.8426, 0.5]], "relaxed_in": "r²SCAN", "starting_structure": "a calculated one from the Alexandria database"}, "values": {"mean_charges_e": {"Rh": -0.61, "Au": -0.34, "Sn": 0.78}, "mean_basin_volumes_Å3": {"Rh": 17.2, "Au": 20.9, "Sn": 16.3}}, "ground_state": {"method": "r²SCAN", "program": "our DFT code", "energy_above_hull_meV_per_atom": 61, "magnetic_order": "none"}, "run_times": {"this_property": ["Our DFT code, r²SCAN single point with Bader charges (10 atoms, 500 k-points): 30 s on 4 vCPUs (AMD EPYC)."]}}